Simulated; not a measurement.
{"step": "a step that breaks O248–H250 and forms As1–H250, which the search gave in place of As• + H₂O → As–OH + H", "site": "a dangling bond on As, backed by one As, one Ga and one In", "place": "1.4 Å into the In₀.₅Ga₀.₅As from interface 2, the lower As-terminated (001) face of In₀.₅Ga₀.₅As under Al₂O₃", "stack": "Al₂O₃ on As-terminated In₀.₅Ga₀.₅As(001)", "model": "The clean cell has 247 atoms and is 11.8 × 11.7 Å in the plane. It repeats 20 Å of In₀.₅Ga₀.₅As and 12 Å of amorphous Al₂O₃, with no vacuum. The cell is a periodic stack of 20 Å of In₀.₅Ga₀.₅As(001), at its own r²SCAN lattice in the plane, and 12 Å of amorphous Al₂O₃, of about 3.2 g/cm³. The alloy is ordered, with In and Ga in alternate planes that are normal to the interface. The channel's two faces have 13 As–Al and 4 As–H bonds, and 4 As–As between their own atoms. The film has just enough oxygen to close every shell. The learned potentials NEP89 and PET-MAD melted the film and cooled it over about 110 ps, with restraints that kept the faces' chosen bonds, the layers and a small dipole, and kept it from crystallising. It was chosen from several such quenches for a clean gap and a weak field in the channel, in r²SCAN. r²SCAN made and undid 12 defects in it, to let it settle, and relaxed its atoms and its period. A real interface has many local structures, and this is only one model. Its faces' As was allowed to bond to the film's metal but not to O, which sets a large dipole. Seven As atoms there are threefold. In HSE06 the film's bands, and probably its defects' levels with them, lie 1.7 eV lower against the channel than on a cation-terminated (001) face, and the barrier for electrons is 1.1 eV in place of 2.8. Measured barriers are nearer the latter.", "method": "Plane-wave PAW DFT in our DFT code, with waves that fade out about a cutoff of 510 eV and end at 561, the one k-point (¼, ¼, ¼) and 0.01 eV of Gaussian smearing. A model of springs sketched routes for this step, with its possible partners and the sides from which they meet. PET-MAD and another learned potential followed those, and proposed 7 routes. The meta-GGA r²SCAN took a single point at each one's top, and relaxed the ends of each, with all atoms free in a fixed lattice. It ran a climbing-image nudged elastic band of five inner images on 1 of them. The screened hybrid HSE06 then relaxed that route's ends and band again. The values in the double range-separated hybrid HISS and the long-range corrected hybrid LC-ωPBE are single points on HSE06's structures. The values in r²SCAN+rVV10 and the GGA RPBE are single points on r²SCAN's structures. The periodic images of each stage's fitted dipole are removed by this study's own model of layered dielectrics. Every functional's start, top and end were solved with a search for lower electronic states. This is one step at one site of one model, and another mechanism can be lower. The energies have no vibrations, tunnelling or temperature.", "known_errors": "Against 10 measured activation energies of H₂'s reaction with dangling bonds and of the H's loss, with zero-point terms, HSE06 was 0.35 eV off on average (16% of their size). That missed our marks, but beat predicting no change between like cases. The others' mean misses were: HISS 0.36 eV (17%), r²SCAN 0.39 eV (18%). At the Si and Ge of a channel, its barriers counted from H₂ in the gas were on average 0.33 eV too low (21%), and its energies to free an H atom 0.48 eV too high (18%). Some of the measured barriers count from H₂ dissolved in the oxide, which could move that first error by 0.1 eV (6%) either way. Those are all in Si, SiGe, SiC or SiO₂, and no other material's, passivant's or step's energy was checked. In 162 cases drawn at random, a wider search from another seed found a top over 0.1 eV lower in r²SCAN for 11, by up to 1.05 eV (65% of its barrier). In 124 cases, VASP's r²SCAN barrier on the same structures differed by 0.01 eV on average (0.9%). A site alone was relaxed once from the clean stack's structure, with no search for lower forms. ", "notes": ["The path was begun for the named step, so a more direct one between these ends can be much lower.", "In HSE06 and r²SCAN the step between the relaxed ends differs from its name, as As8–O248 is parted at both ends.", "In HSE06 and r²SCAN the H that is given off ends bonded to As1, and not as a free atom.", "In r²SCAN another route's start, with the reactants placed otherwise, lies 0.26 eV under this one's, so the barrier from there is that much higher."], "conventions": "The reaction energy is the end's less the start's. Each is this route's own local minimum, with the reactants or the products side by side, and their lowest form can lie well under it. Atoms keep their numbers in the clean stack, but for added ones and the site's own H, which follow those, and z runs across the layers. Each near atom is given in one periodic image, so a bond may cross the cell's edge. An IAO charge is an atom's charge in our DFT code's intrinsic atomic orbitals.", "bonds_in_HSE06": {"broken": ["O248–H250"], "formed": ["As1–H250"]}, "barrier_eV": {"HSE06": 0.25, "HISS": 0.29, "LC-ωPBE": 0.25, "r²SCAN": 0.2, "r²SCAN+rVV10": 0.21, "RPBE": 0.18}, "reverse_barrier_eV": {"HSE06": 0.32, "HISS": 0.4, "LC-ωPBE": 0.44, "r²SCAN": 0.32, "r²SCAN+rVV10": 0.31, "RPBE": 0.27}, "reaction_energy_eV": {"HSE06": -0.07, "HISS": -0.11, "LC-ωPBE": -0.19, "r²SCAN": -0.12, "r²SCAN+rVV10": -0.1, "RPBE": -0.09}, "eV over the neutral dangling bond alone and H₂O in the gas": {"start": {"HSE06": -0.72, "HISS": -0.81, "LC-ωPBE": -0.84, "r²SCAN": -0.94, "r²SCAN+rVV10": -1.16, "RPBE": -0.12}, "top": {"HSE06": -0.47, "HISS": -0.53, "LC-ωPBE": -0.59, "r²SCAN": -0.74, "r²SCAN+rVV10": -0.94, "RPBE": 0.05}, "end": {"HSE06": -0.79, "HISS": -0.93, "LC-ωPBE": -1.03, "r²SCAN": -1.06, "r²SCAN+rVV10": -1.25, "RPBE": -0.21}}, "agreement_of_the_functionals": {"spread_of_the_barrier": "0.11 eV, or 44% of HSE06's barrier", "all_give_the_reaction_energy_one_sign": true}, "paths": {"HSE06": {"distance_along_it_angstrom": [0.0, 0.49, 0.9, 1.21, 1.56, 1.88, 2.22], "uncorrected_energy_eV": [0.0, 0.04, 0.26, 0.1, -0.02, -0.05, -0.06], "lengths_angstrom": {"As1–H250": [2.2, 2.11, 1.72, 1.56, 1.52, 1.51, 1.51], "As8–O248": [2.98, 2.94, 2.87, 2.79, 2.68, 2.6, 2.57], "O248–H250": [1.01, 1.03, 1.36, 1.75, 2.09, 2.24, 2.28]}}, "r²SCAN": {"distance_along_it_angstrom": [0.0, 0.39, 0.83, 1.42, 1.97, 2.22, 2.56], "uncorrected_energy_eV": [0.0, 0.02, 0.21, -0.06, -0.11, -0.09, -0.11], "lengths_angstrom": {"As1–H250": [2.2, 2.12, 1.74, 1.52, 1.51, 1.51, 1.51], "As8–O248": [2.98, 2.94, 2.86, 2.68, 2.57, 2.57, 2.57], "O248–H250": [1.02, 1.04, 1.36, 2.03, 2.29, 2.33, 2.3]}}}, "hydrogen's_vibrations_in_r²SCAN": {"moving_atoms_with_all_others_held": ["H250"], "harmonic_modes_per_cm": {"start": [861, 1271, 2582], "top": ["777i", 1029, 1084], "end": [575, 588, 2163]}, "zero_point_energy_to_add_eV": {"barrier": {"H": -0.161, "D": -0.114}, "reverse_barrier": {"H": -0.075, "D": -0.053}, "reaction_energy": {"H": -0.086, "D": -0.061}}}, "rates": {"about": "Estimates as (kT/h) exp(−barrier/kT), with any zero-point term above, and with no entropy or tunnelling. They are for atoms that already lie as at that end, so the supply of a reactant isn't in them. A barrier under 0.15 eV has none, nor has a path with no top between its ends, or an end that is held or that lies over a dip. The isotope ratio is from the harmonic partition functions of the modes above. An error of 0.1 eV is a factor of 18 at 125 °C, and of 6 at 400 °C.", "reverse at 125 °C": {"log10_per_second": {"HSE06": 9.8, "HISS": 8.8, "LC-ωPBE": 8.3, "r²SCAN": 9.8, "r²SCAN+rVV10": 9.9, "RPBE": 10.5}, "spread_in_decades": 2.2, "rate_over_that_with_D_for_every_moving_H": 2.2}, "reverse at 400 °C": {"log10_per_second": {"HSE06": 11.3, "HISS": 10.7, "LC-ωPBE": 10.4, "r²SCAN": 11.3, "r²SCAN+rVV10": 11.4, "RPBE": 11.7}, "spread_in_decades": 1.3, "rate_over_that_with_D_for_every_moving_H": 1.8}}, "electrons_in_HSE06": {"gap of In₀.₅Ga₀.₅As, eV": 0.52, "start": {"iao_charges": {"O248": -0.66, "H249": 0.41, "H250": 0.35, "As8": 0.05}, "hirshfeld_spins": {"As8": 0.59}, "localised orbitals over the valence edge of In₀.₅Ga₀.₅As": [{"eV": 0.64, "spin": "down", "filling": 0.0, "largest_shares": {"As8": 0.43, "As23": 0.07}}]}, "top": {"iao_charges": {"O248": -0.75, "H249": 0.39, "H250": 0.19, "As8": 0.09}, "hirshfeld_spins": {"As8": 0.58}, "localised orbitals over the valence edge of In₀.₅Ga₀.₅As": [{"eV": 0.64, "spin": "down", "filling": 0.0, "largest_shares": {"As8": 0.41}}]}, "end": {"iao_charges": {"O248": -0.83, "H249": 0.37, "H250": 0.04, "As8": 0.14}, "hirshfeld_spins": {"As8": 0.52, "O248": 0.08}, "localised orbitals over the valence edge of In₀.₅Ga₀.₅As": [{"eV": -3.16, "spin": "down", "filling": 1.0, "largest_shares": {"O248": 0.19, "O167": 0.05}}, {"eV": -0.57, "spin": "up", "filling": 1.0, "largest_shares": {"As8": 0.21, "As23": 0.04, "As7": 0.04, "O248": 0.04}}, {"eV": 0.7, "spin": "down", "filling": 0.0, "largest_shares": {"As8": 0.33, "Ga14": 0.07, "As7": 0.07, "O248": 0.05}}]}}, "ends_in_HSE06": {"start": [{"atom": "O248", "bonds_angstrom": {"H249": 0.968, "H250": 1.011, "Al182": 1.951}, "bond_angles_degrees": [104.9, 107.9, 111.9]}, {"atom": "H249", "bonds_angstrom": {"O248": 0.968}}, {"atom": "H250", "bonds_angstrom": {"O248": 1.011}}, {"atom": "As8", "bonds_angstrom": {"As7": 2.435, "Ga14": 2.56, "In11": 2.666}, "bond_angles_degrees": [102.2, 116.4, 120.9]}], "end": [{"atom": "O248", "bonds_angstrom": {"H249": 0.958, "Al182": 1.788}, "bond_angles_degrees": [115.2]}, {"atom": "H249", "bonds_angstrom": {"O248": 0.958}}, {"atom": "H250", "bonds_angstrom": {"As1": 1.511}}, {"atom": "As8", "bonds_angstrom": {"As7": 2.469, "Ga14": 2.573, "In11": 2.659}, "bond_angles_degrees": [99.8, 113.3, 115.5]}]}, "near_atoms_in_HSE06_angstrom": {"start": {"H250": [-0.19, -0.51, -0.24], "O248": [-0.52, -1.18, -0.92], "As1": [0.91, 1.16, 0.68], "H249": [0.18, -1.85, -0.98], "Al182": [-0.78, -0.25, -2.61], "O159": [0.97, 0.22, -2.54], "Al130": [2.0, 1.27, -1.5], "O241": [-2.44, 0.22, -2.08], "Ga10": [2.5, -0.02, 2.08], "As8": [-2.58, -1.8, 1.15], "In9": [-0.27, 3.05, 2.05], "In11": [-0.45, -2.85, 2.36], "O136": [-0.25, -1.72, -3.57], "O131": [2.15, -2.49, -2.13], "Al218": [3.47, -1.68, -1.21], "Al124": [1.57, -1.39, -3.5], "Ga14": [-3.56, 0.31, 2.21], "O167": [-3.08, -2.46, -2.35], "Al233": [-3.77, -0.91, -2.49], "O156": [-1.09, -4.17, -1.97], "Al173": [-0.82, -3.41, -3.57], "Al118": [0.31, -5.22, -1.46], "As7": [-3.96, -3.76, 0.76], "As23": [-4.79, -1.32, 3.67]}, "top, those over 0.1 Å from the start": {"H250": [0.0, 0.0, 0.0], "O248": [-0.58, -0.93, -0.8], "As1": [1.0, 1.22, 0.68], "H249": [0.06, -1.64, -0.77]}, "end, those over 0.1 Å from the start": {"H250": [0.08, 0.37, 0.57], "O248": [-0.77, -1.15, -0.9], "As1": [1.16, 1.41, 0.78], "H249": [0.0, -1.69, -0.75], "Al182": [-0.82, -0.33, -2.49], "O241": [-2.52, 0.23, -2.14], "Ga10": [2.62, -0.03, 2.18], "As8": [-2.46, -1.74, 0.95], "In9": [-0.33, 3.18, 2.18]}}, "run_times": ["r²SCAN relaxation in our DFT code (247 atoms): 162 s on 16 vCPUs (AMD EPYC).", "r²SCAN single point with a search for lower states in our DFT code, 5 runs (246 to 249 atoms): 108 to 424 s each on 32 vCPUs (AMD EPYC, AMD EPYC 9755, Intel Xeon).", "sketches of the reaction's routes from a model of springs: 2 s on 2 vCPUs (AMD EPYC).", "searches for saddles and their ends with a learned potential, and not DFT (249 atoms): 62 s on one shared H100.", "r²SCAN single point in our DFT code, 7 runs (249 atoms): 121 to 320 s each on 16 vCPUs (AMD EPYC, Intel Xeon, Intel Xeon 6975P-C).", "r²SCAN relaxation of a reaction's end in our DFT code, 15 runs (246 to 249 atoms): 257 to 1,840 s each on 16 vCPUs (AMD EPYC, Intel Xeon).", "search of the reaction's routes with the learned potential PET-MAD (249 atoms): 914 s on 16 vCPUs (AMD EPYC).", "r²SCAN elastic band in our DFT code (249 atoms): 3,945 s on 32 vCPUs (Intel Xeon).", "HSE06 relaxation in our DFT code (247 atoms): 280 s on 32 vCPUs (AMD EPYC).", "HSE06 single point with a search for lower states in our DFT code, 2 runs (246 to 247 atoms): 49 to 54 s each on one H200.", "HSE06 relaxation of a reaction's end in our DFT code (249 atoms): 1,447 s on 32 vCPUs (Intel Xeon).", "HSE06 relaxation of a reaction's end in our DFT code (249 atoms): 37 s on one H100.", "HSE06 elastic band in our DFT code (249 atoms): 234 s on one H100.", "HSE06 single point with a search for lower states in our DFT code, 3 runs (249 atoms): 57 to 60 s each on one H100.", "HSE06 relaxation of a reaction's end in our DFT code (246 atoms): 35 s on one H200.", "HISS single point with a search for lower states in our DFT code, 3 runs (249 atoms): 68 to 99 s each on one H100.", "HISS single point with a search for lower states in our DFT code, 2 runs (246 to 247 atoms): 68 to 81 s each on one H200.", "RPBE single point with a search for lower states in our DFT code, 5 runs (246 to 249 atoms): 78 to 240 s each on 32 vCPUs (AMD EPYC, Intel Xeon).", "r²SCAN+rVV10 single point with a search for lower states in our DFT code, 5 runs (246 to 249 atoms): 88 to 535 s each on 32 vCPUs (AMD EPYC, Intel Xeon).", "LC-ωPBE single point with a search for lower states in our DFT code, 3 runs (249 atoms): 146 to 157 s each on one H100.", "LC-ωPBE single point with a search for lower states in our DFT code, 2 runs (246 to 247 atoms): 117 to 145 s each on one H200.", "r²SCAN displacements of hydrogen in our DFT code, 3 runs (249 atoms): 1,007 to 1,363 s each on 16 vCPUs (AMD EPYC 9755, Intel Xeon)."]}